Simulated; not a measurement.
{"film": "amorphous In–Ga oxide (In:Ga = 1:1)", "defect": "one H in an oxygen vacancy", "method": "Plane-wave PAW DFT in VASP 6.6.1, with the potentials In_d, Ga_d_GW, Zn, O and H, at 450 eV, in a periodic amorphous cell of about 72 metal atoms, made self-consistent at the one k-point (¼, ¼, ¼). Each run begins with a rough one in PBEsol, which in a charged cell gives a BRMIX warning, as it starts from neutral atoms. Every run is a single point at a structure that r²SCAN relaxed in our DFT code, in a cell that a learned potential had quenched. A defect's structure is a minimum from a search about one site. It needn't be the lowest there, nor its charge the stable one. The cell has one defect for about 100 O, and a uniform background cancels any charge. Its O are matched to the perfect film's by the least movement, which also names any vacant site, and a distance from the defect is from the nearest of that site and its H. r²SCAN and LAK are meta-GGAs, and HSE06 is a screened hybrid. A shift is a core electron's binding energy, as XPS sees it, less its element's mean in the perfect cell. An initial-state shift has no hole, and is that of the depth of r²SCAN's 1s level, for the metals too. A shift with the hole comes from the cost in total energy of taking an electron from one atom's O 1s, In 3d, Ga 2p or Zn 2p shell and out of the cell, while the valence electrons relax, without spin, and the atoms and the other core electrons are held. That cost less the 1s level's depth is set against its mean over eight O, or two atoms of that metal, drawn at random from the perfect cell, and the difference is added to the initial-state shift. A defect's cell is aligned with the perfect one on the levels of the half of the atoms that lie furthest from the defect. The atoms described are any hydroxyl's O, the nearest metal to any H on metal and, where electrons are trapped, the nearby metal or pair of metals whose spheres gain most s electrons in r²SCAN. Beside an H, those must also match the metals that hold the electrons in our DFT code. If that leaves no O or no metal, the most changed one is added, which is that within 4 Å whose 1s level the defect moves most, up or down. In, Ga and Zn count as bonded to O within 2.65, 2.35 and 2.5 Å, and to H within 2.45, 2.2 and 2.25, and H to O within 1.3.", "film's_making": "The film is modelled by 8 cubic, periodic and stoichiometric cells of 180 atoms, with no surface and no hydrogen of their own. A learned potential cooled each from a melt, at 10 K/ps from 1,900 to 700 K, at no pressure. r²SCAN relaxed the cells to zero pressure, though a cube keeps a shear stress of about 1 GPa, and aged them: it put a vacancy (neutral, and +2) or a proton at each O, or a hydride beside each metal atom, relaxed, undid that and relaxed again, and kept any form that was over 0.04 eV lower with no O–O or metal–metal bond. A wider search can still find lower ones. A sputtered or ALD film isn't made so, and its structure may differ.", "known_errors": "An initial-state shift can have the wrong sign beside a defect: in our first 450 or so defects, r²SCAN's hole added 0.4 to 1.0 eV at a hydroxyl, and took 0.3 to 1.0 eV from a metal with trapped electrons, 0.2 ± 0.1 from a hydride's metal and 0.1 ± 0.2 from an O beside a vacancy. Beside a charged defect that was alone, with no free carriers, the shifts would be roughly 0.2 eV higher for each positive charge and lower for each negative one, which can be 100% of them, and that isn't added. The few drawn atoms leave the zero of the shifts with a hole unsure by about 0.04 eV, or 8% of a shift of 0.5 eV. In five defects' cells, a cutoff of 600 eV or four k-points moved r²SCAN's shifts by at most 0.01 eV, or 2% of their mean size. Between gases, such shifts were within about 5% of those of PySCF with all electrons, though each metal had only two or three gases. No larger cell was tried, and no second code has repeated a film.", "lab_check": "Against hydroxyls' measured O 1s shifts in eight crystalline hydroxides and oxyhydroxides, r²SCAN's were 14% (0.16 eV) off on average, mostly too small, which passes our bar of 25%. LAK's and HSE06's were 12% off. In amorphous InGaZnO₄, ZnGa₂O₄ and ZnAl₂O₄, seven separations of O 1s from a metal's line, less the same in that metal's own oxide, were 92% (0.23 eV) off in r²SCAN, which misses that bar, though the sources themselves scatter by 0.1 to 0.3 eV. The shifts of metal–metal bonds in GaSe and InSe had the right sign and were 33% too small, but are too few for a test. No shift at a vacancy or a hydride was checked.", "series": "XPS shifts: single H atoms in oxygen vacancies in amorphous In–Ga oxide (In:Ga = 1:1)", "cell": {"name": "cell 5, site 122", "atoms_with_no_defect": "In36 Ga36 O108", "side_Å": 13.21, "film's_density_g/cm³": 6.02}, "charge": "+1", "hydrogen_is": "H on metal", "metals_about_the_vacant_site_in_the_perfect_film": "In2Ga2", "atoms_within_4_Å_of_the_defect_or_described_below,_by_their_numbers_in_this_cell,_xyz_in_Å": "the vacant site: -0.43 0.16 -0.08; H 179: 0.00 0.00 0.00; In 32: 1.57 0.62 0.77; Ga 45: -0.13 -1.11 -1.75; O 84: -1.49 0.12 -2.19; Ga 66: -1.90 1.70 -1.16; O 152: 0.32 -2.55 -0.55; O 95: 1.44 -0.44 -2.42; O 86: -0.92 2.97 -0.23; O 125: 1.97 1.95 -0.83; In 25: -2.60 0.46 1.84; O 76: -1.03 1.67 2.41; O 154: 2.80 -1.10 0.36; O 81: -3.14 1.56 0.20; O 116: -2.00 -1.50 2.02; O 87: 1.44 0.01 2.91; In 15: -1.30 -3.01 0.83; Ga 64: 1.99 -2.74 0.52; Ga 42: 1.94 1.34 -2.52; O 88: 0.66 -2.82 2.01; O 161: -2.80 -2.74 -0.71; Ga 38: 0.69 -1.61 3.45; O 137: -0.65 -2.63 -2.83; O 112: 2.81 2.08 1.84", "about_this_form": ["This form is a minimum in r²SCAN, but not in HSE06. Relaxing it in HSE06 in our DFT code led to another structure, with a move of 0.6 Å and a formation energy about 0.1 eV lower. All values here, HSE06's included, are at r²SCAN's structure."], "atoms": [{"line": "O 1s of atom 84", "is": "the most changed O within 4 Å", "neighbours_(and_how_many_O_each_metal_has)": "Ga at 1.88 Å (4 O), Ga at 1.93 Å (4 O), Ga at 1.95 Å (4 O)", "from_the_defect_Å": 2.36, "in_the_perfect_film": "Ga at 1.84 Å (4 O), Ga at 1.87 Å (5 O), Ga at 2.01 Å (5 O)", "moved_from_there_Å": 0.19, "initial-state_shift_in_r²SCAN_eV": 1.23, "of_which_the_change_from_the_perfect_film_eV": 1.07, "shift_with_the_hole_eV": {"r²SCAN": 1.3, "LAK": 1.34, "HSE06": 1.35}}, {"line": "In 3d of atom 32", "is": "the nearest metal to an H on metal", "neighbours": "O at 2.12, 2.15, 2.20 and 2.23 Å; H at 1.85 Å; nearest metal In at 3.30 Å", "from_the_defect_Å": 1.85, "in_the_perfect_film": "O at 2.11, 2.16, 2.18, 2.18 and 2.18 Å; nearest metal In at 3.28 Å", "moved_from_there_Å": 0.07, "initial-state_shift_in_r²SCAN_eV": 0.75, "of_which_the_change_from_the_perfect_film_eV": 0.38, "shift_with_the_hole_eV": {"r²SCAN": 0.52, "LAK": 0.54, "HSE06": 0.56}}], "other_atoms_within_4_Å": {"columns": "the atom (and its neighbours), its distance from the defect in Å, its initial-state shift in r²SCAN, and the change in that from the perfect film, in eV", "rows": ["Ga 45 (4 O and 1 H, was 5 O) 2.07 0.75 0.66", "Ga 66 (4 O, was 5 O) 2.39 0.28 0.42", "O 152 (InGa3) 2.63 0.80 0.17", "O 95 (InGa2) 2.85 0.40 0.32", "O 86 (In2Ga) 2.86 -0.34 0.50", "O 125 (In2Ga) 2.90 -0.03 0.17", "In 25 (5 O) 2.91 -0.09 0.01", "O 76 (In3) 2.97 -0.09 0.27", "O 154 (In2Ga) 3.03 -0.01 0.06", "O 81 (InGa2) 3.07 0.19 0.22", "O 116 (In3) 3.11 -0.31 -0.12", "O 87 (In3Ga) 3.25 0.56 0.38", "In 15 (5 O) 3.39 0.19 0.03", "Ga 64 (5 O) 3.43 0.35 0.10", "Ga 42 (4 O) 3.45 -0.16 0.15", "O 88 (In2Ga2) 3.53 0.56 0.12", "O 161 (In2Ga) 3.80 0.23 -0.02", "Ga 38 (4 O) 3.87 0.37 0.06", "O 137 (Ga3) 3.91 0.32 0.28", "O 112 (In3Ga) 3.95 0.41 0.54"]}, "initial-state_shifts_in_r²SCAN_of_the_cell's_107_O": {"mean_change_from_the_perfect_film_of_the_14_within_4_Å_eV": 0.28, "greatest_eV": {"here": 1.23, "at_the_same_sites_in_the_perfect_film": 0.98}, "number_over_+0.8_eV": {"here": 4, "at_the_same_sites_in_the_perfect_film": 2}}, "rough_addition_to_the_shifts_beside_the_defect_if_it_were_alone,_with_no_background_or_free_carriers,_as_a_point_charge_in_the_film's_calculated_static_permittivity_eV": 0.2, "mean_seconds_for_one_hole_on_16_vCPUs,_with_the_last_two_starting_from_r²SCAN's_orbitals": {"the start in PBEsol": 250, "r²SCAN": 487, "LAK": 680, "HSE06": 3005}, "run_times": ["r²SCAN ground state, with core levels and field gradients, in VASP, 2 runs (180 atoms): 452 to 792 s each on 16 vCPUs (Intel Xeon).", "single points with a core hole in r²SCAN, then LAK, then HSE06, in VASP, 2 runs (180 atoms): 3,549 to 5,297 s each on 16 vCPUs (AMD EPYC, Intel Xeon).", "LAK ground state, with core levels and field gradients, in VASP (180 atoms): 906 s on 16 vCPUs (AMD EPYC).", "HSE06 ground state, with core levels and field gradients, in VASP (180 atoms): 4,472 s on 16 vCPUs (AMD EPYC)."]}